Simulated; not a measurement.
{"formula": "C4H11GaN2S2", "space_group": "P2_1/c", "property": "effective masses", "method": {"name": "r²SCAN+rVV10 without spin–orbit coupling or phonons, as the bare bands' conductivity masses, averaged over each edge's carriers at 300 K", "program": "The DFT code and BoltzTraP2 26.3.1", "known_error": "We have no test on bands as narrow as its holes', whose masses depend strongly on the functional, and whose real carriers often hop as small polarons, while in our tests the electrons' masses of 12 semiconductors were 8% off HSE06's."}, "notes": ["A carrier's mass is the harmonic mean over directions.", "The distance to the next band is the least at one k-point, among the states within 0.1 eV of the edge.", "Coordinates of k are in the reciprocal axes of the conventional cell.", "The remaining notes are on the crystal's structure and ground state.", "The gap in r²SCAN+rVV10 is typically 20 to 30% too narrow, by our tests."], "structure": {"cell": {"a": 6.015, "b": 15.563, "c": 8.581, "beta": 104.85}, "sites": [["N", "4e", 0.2039, 0.1469, 0.394], ["N", "4e", 0.2161, 0.2051, 0.712], ["H", "4e", 0.0695, 0.6021, 0.0122], ["H", "4e", 0.0761, 0.2082, 0.0262], ["H", "4e", 0.1276, 0.7406, 0.8883], ["H", "4e", 0.1463, 0.6813, 0.1628], ["H", "4e", 0.1737, 0.0994, 0.3084], ["H", "4e", 0.1591, 0.1538, 0.7686], ["H", "4e", 0.2449, 0.2415, 0.2937], ["H", "4e", 0.3256, 0.0538, 0.5782], ["H", "4e", 0.4477, 0.6571, 0.7261], ["H", "4e", 0.4625, 0.6013, 0.0042], ["H", "4e", 0.495, 0.2403, 0.6249], ["Ga", "4e", 0.2511, 0.5029, 0.4977], ["C", "4e", -0.0105, 0.1615, 0.4418], ["C", "4e", 0.027, 0.2305, 0.57], ["C", "4e", 0.3805, 0.1145, 0.5331], ["C", "4e", 0.4307, 0.1811, 0.6658], ["S", "4e", 0.0693, 0.543, 0.6915], ["S", "4e", 0.4766, 0.6009, 0.4154]], "relaxed_in": "r²SCAN+rVV10", "starting_structure": "a measured one from the Crystallography Open Database"}, "values": {"electron_mass_mₑ": 2.9, "electron_masses_by_direction_mₑ": {"along a": 1.1, "along b": 19, "normal to the ab plane": 37}, "electron_density_of_states_mass_mₑ": 8.7, "effective_density_of_conduction_states_at_300_K_per_cm3": 6.4e+20, "conduction_bottom_at": "near k = (0.33, 0, 0.04)", "distance_to_the_next_conduction_band_eV": 0.0, "hole_mass_mₑ": 5.4, "hole_masses_by_direction_mₑ": {"along a": 2.0, "along b": 32, "normal to the ab plane": 40}, "hole_density_of_states_mass_mₑ": 8.1, "effective_density_of_valence_states_at_300_K_per_cm3": 5.7e+20, "valence_top_at": "near k = (0, 0.06, 0.34)", "distance_to_the_next_valence_band_eV": 0.0}, "ground_state": {"method": "r²SCAN+rVV10", "program": "dft", "energy_above_hull_meV_per_atom": 96, "magnetic_order": "none"}, "run_times": {"this_property": ["r²SCAN+rVV10 single point with band energies, 7 runs (80 atoms, 12 k-points): from 10 s (bands at 2 k-points) to 3.6 min (bands at 320 k-points) on 16 vCPUs (AMD EPYC), summing to 11 min.", "BoltzTraP2, band interpolation and Boltzmann transport (80 atoms, 11 bands, 573 irreducible k-points): 12 s on 4 vCPUs (Intel Xeon).", "Together these used 2.8 vCPU-hours."]}}